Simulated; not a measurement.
{"formula": "FeNi5Pt2", "space_group": "Pbam", "property": "orbital make-up of the electronic states", "method": {"name": "r²SCAN, with Löwdin's projections of the states", "program": "our DFT code", "known_error": "In our tests on 61 crystals, our DFT code and VASP agreed within 0.05 eV on a centre and 1 point on a share nine times in ten, but another choice of orbitals often changes a share by 10 to 60% of itself, and typically moves a centre by 0.1 eV, or by 0.3 for an early metal's d and 0.7 for a metal's p."}, "notes": ["Our DFT code projects the states on free atoms' orbitals, made orthogonal by Löwdin's method, and our own script averages over energy, so counts and shares are approximate.", "A shell's centre is the mean energy of the middle 80% of its filled states, over all its element's atoms, and its marks are the means around their 10% and 90% points. Its count includes its share of the bonds, so a formally empty shell has one too.", "Energies are from the Fermi level, and states are counted down to −12 eV. A shell may have gaps between its marks, so its centre is a mean and needn't be a level. Weight in a distant band can pull a mark far out, and the centre too.", "Densities of states are of both spins, and are converged to about 5%, except beside narrow peaks and in dips. Those at the Fermi level are averaged over about 0.1 eV, so beside a steep edge they take in its tail.", "The rest of the states lies in shells that aren't named, such as most elements' outer s, or in no orbital, as between the atoms. Most metals' empty p shells aren't projected on, so their neighbours' counts and shares take in part of that weight.", "These states are calculated without spin–orbit coupling, which would split Pt 5d.", "The remaining notes are on the crystal's structure and ground state.", "r²SCAN puts the magnetic metals Cr, Fe and Co too low in energy beside many of their compounds, so one that has been made can seem unstable, most of all where that element is among its competing phases.", "r²SCAN can give a metal moments that are too large, or that the real one lacks, and can choose the wrong order."], "values": {"filled_shells": {"Fe 3d": {"electrons_per_atom": 6.5, "centre_eV": -3.71, "lower_mark_eV": -5.8, "upper_mark_eV": -1.2}, "Ni 3d": {"electrons_per_atom": 8.8, "centre_eV": -2.16, "lower_mark_eV": -4.4, "upper_mark_eV": -0.7}, "Pt 5d": {"electrons_per_atom": 9.1, "centre_eV": -4.01, "lower_mark_eV": -5.9, "upper_mark_eV": -1.2}}, "states_at_the_fermi_level_per_eV_per_atom": 0.71, "mean_states_per_eV_per_atom_in_ranges_from_the_fermi_level": {"−1.5 to 0 eV": 1.54, "−0.3 to 0 eV": 0.85, "0 to 0.3 eV": 0.82, "0 to 1.5 eV": 0.76}, "shares_at_the_fermi_level_percent": {"Ni 3d": 69, "Pt 5d": 11, "Fe 3d": 6, "the rest": 14}, "states_at_the_fermi_level_per_eV_per_atom_of_its_element": {"Fe 3d": 0.35, "Ni 3d": 0.79, "Pt 5d": 0.3}}, "structure": {"cell": {"a": 5.144, "b": 10.32, "c": 3.635}, "sites": [["Fe", "2a", 0, 0, 0], ["Ni", "2c", 0, 0.5, 0], ["Ni", "4g", 0.0042, 0.2467, 0], ["Ni", "4h", 0.2476, 0.6254, 0.5], ["Pt", "4h", 0.2499, 0.874, 0.5]], "relaxed_in": "r²SCAN", "starting_structure": "a calculated one from the Alexandria database"}, "ground_state": {"method": "r²SCAN", "program": "our DFT code", "energy_above_hull_meV_per_atom": 2, "magnetic_order": "ferromagnetic"}, "notes_on_the_results": {"notes": ["Within 1.5 eV of the Fermi level the density of states, per eV and atom and averaged over about 0.1 eV, is highest (2.46) at −1.35 eV. Within 1.5 eV of the Fermi level it is lowest (0.47) at the upper end of that range."]}, "run_times": {"this_property": ["Our DFT code, r²SCAN single point with density of states (16 atoms, 280 k-points, 1,638-point k-mesh for the density of states, spin-polarised): 2.6 min on 16 vCPUs (AMD EPYC)."]}}